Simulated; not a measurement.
{"formula": "Ti6Sn2C", "space_group": "Fm-3m", "property": "plasma frequency and Fermi velocity", "method": {"name": "r²SCAN", "program": "The DFT code and BoltzTraP2 26.3.1", "known_error": "In our tests on 28 metals, its plasma frequencies missed the measured ones by 13% in the median and were mostly too high, most of all in the magnets Fe and FeSn, at 1.7 and 2.6 times the measured."}, "notes": ["BoltzTraP2 interpolated the bands from 145 irreducible k-points. The sums over the Fermi surface are at 300 K, without spin–orbit coupling. The plasma frequency is Drude's, unscreened. All electrons are taken to have one mean free path λ, which isn't calculated. Correlations that make electrons heavier are left out."], "caution": "The crystal's structure or ground state is in some doubt; see the notes after the results.", "structure": {"cell": {"a": 8.368}, "sites": [["Ti", "24e", 0.256, 0, 0], ["Sn", "8c", 0.25, 0.25, 0.25], ["C", "4a", 0, 0, 0]], "relaxed_in": "r²SCAN", "starting_structure": "a calculated one from the Alexandria database"}, "values": {"plasma_frequency_eV": 1.42, "rms_fermi_velocity_1e5_m_per_s": 2.15, "resistivity_times_mean_free_path_1e-16_ohm_m2": 55.0}, "ground_state": {"method": "r²SCAN", "program": "dft", "energy_above_hull_meV_per_atom": 28, "magnetic_order": "none"}, "notes_on_the_results": {"notes": ["On their own k-mesh, these sums have 0.27 states per eV and atom at the Fermi level.", "The remaining notes are on the crystal's structure and ground state.", "Another structure of this formula, one built by analogy with a form of Ti₆Sn₂N, in space group P-3m1, lies 21 meV per atom below the crystal."]}, "run_times": {"this_property": ["r²SCAN single point with band energies, 3 runs (9 atoms, 7×7×7 k-mesh): from 9 s (bands at 29 k-points) to 13 s (bands at 145 k-points) on 4 vCPUs (AMD EPYC), summing to 33 s.", "r²SCAN single point with band energies, 2 runs (9 atoms, 7×7×7 k-mesh, bands at 320 k-points): 10 to 13 s each on 16 vCPUs (AMD EPYC).", "BoltzTraP2, band interpolation and Boltzmann transport, 3 runs (9 atoms, 6 bands): from 5 s (29 irreducible k-points) to 6 s (145 irreducible k-points) on 4 vCPUs (AMD EPYC), summing to 16 s.", "Together these used 9.4 vCPU-minutes."]}}